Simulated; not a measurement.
{"formula": "Sc6Pt5Sn", "space_group": "P2/m", "property": "orbital make-up of the electronic states", "method": {"name": "r²SCAN, with Löwdin's projections of the states", "program": "our DFT code", "known_error": "In our tests on 61 crystals, our DFT code and VASP agreed within 0.05 eV on a centre and 1 point on a share nine times in ten, but another choice of orbitals often changes a share by 10 to 60% of itself, and typically moves a centre by 0.1 eV, or by 0.3 for an early metal's d and 0.7 for a metal's p."}, "notes": ["Our DFT code projects the states on free atoms' orbitals, made orthogonal by Löwdin's method, and our own script averages over energy, so counts and shares are approximate.", "A shell's centre is the mean energy of the middle 80% of its filled states, over all its element's atoms, and its marks are the means around their 10% and 90% points. Its count includes its share of the bonds, so a formally empty shell has one too.", "Energies are from the Fermi level, and states are counted down to −12 eV, or −17 for Sc 3d, Sn 5s and Sn 5p. A shell may have gaps between its marks, so its centre is a mean and needn't be a level. Weight in a distant band can pull a mark far out, and the centre too.", "Densities of states are of both spins, and are converged to about 5%, except beside narrow peaks and in dips. Those at the Fermi level are averaged over about 0.1 eV, so beside a steep edge they take in its tail.", "The rest of the states lies in shells that aren't named, such as most elements' outer s, or in no orbital, as between the atoms. Most metals' empty p shells aren't projected on, so their neighbours' counts and shares take in part of that weight.", "The d shell of Sc is wide enough to take in part of the neighbours' states, so its weight in the filled states and at the Fermi level can be too high.", "These states are calculated without spin–orbit coupling, which would split Pt 5d and Sn 5p."], "structure": {"cell": {"a": 4.701, "b": 6.584, "c": 7.507, "beta": 107.52}, "sites": [["Sc", "2i", 0, 0.2309, 0], ["Sc", "4o", 0.3231, 0.2488, 0.6534], ["Pt", "1d", 0.5, 0, 0], ["Pt", "2m", 0.1776, 0, 0.3426], ["Pt", "2n", 0.1543, 0.5, 0.2924], ["Sn", "1e", 0.5, 0.5, 0]], "relaxed_in": "r²SCAN", "starting_structure": "a calculated one from the Alexandria database"}, "values": {"filled_shells": {"Sc 3d": {"electrons_per_atom": 1.8, "centre_eV": -2.79, "lower_mark_eV": -5.1, "upper_mark_eV": -0.4}, "Pt 5d": {"electrons_per_atom": 9.0, "centre_eV": -3.7, "lower_mark_eV": -4.8, "upper_mark_eV": -2.3}, "Sn 5s": {"electrons_per_atom": 1.4, "centre_eV": -8.24, "lower_mark_eV": -9.4, "upper_mark_eV": -2.9}, "Sn 5p": {"electrons_per_atom": 3.3, "centre_eV": -3.28, "lower_mark_eV": -5.8, "upper_mark_eV": -0.7}}, "states_at_the_fermi_level_per_eV_per_atom": 0.51, "mean_states_per_eV_per_atom_in_ranges_from_the_fermi_level": {"−1.5 to 0 eV": 0.48, "−0.3 to 0 eV": 0.54, "0 to 0.3 eV": 0.5, "0 to 1.5 eV": 0.95}, "shares_at_the_fermi_level_percent": {"Sc 3d": 53, "Pt 5d": 18, "Sn 5p": 5, "Sn 5s": 1, "the rest": 23}, "states_at_the_fermi_level_per_eV_per_atom_of_its_element": {"Sc 3d": 0.54, "Pt 5d": 0.22, "Sn 5s": 0.043, "Sn 5p": 0.31}}, "ground_state": {"method": "r²SCAN", "program": "our DFT code", "energy_above_hull_meV_per_atom": 57, "magnetic_order": "none"}, "notes_on_the_results": {"notes": ["Within 1.5 eV of the Fermi level the density of states, per eV and atom and averaged over about 0.1 eV, is highest (1.63) at the upper end of that range. Within 1.5 eV of the Fermi level it is lowest (0.40) at −1.10 eV."]}, "run_times": {"this_property": ["Our DFT code, r²SCAN single point with density of states (12 atoms, 240 k-points, 1,350-point k-mesh for the density of states): 59 s on 16 vCPUs (AMD EPYC)."]}}